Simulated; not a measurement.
{"material": "amorphous Hf₀.₈Ti₀.₂O₂ on 4H-SiC", "family": "amorphous insulators on GaN and silicon carbide", "design": {"channel": "4H-SiC", "host": "Hf", "guest": "Ti", "share": 0.2, "nitrogen": 0}, "what": "one cell of amorphous Hf₀.₈Ti₀.₂O₂", "formula": "Hf28Ti7O70", "method": "Quenched from the melt with the learned potential PET-MAD, which also gave the vibrations, and relaxed with its cell in r²SCAN (our DFT code). The gap with vibrations is from one snapshot, so its difference from the gap at rest is noisy. A gap is at Γ. It passes over one filled level for every 20 anions, and up to as many empty ones that are spread over fewer than ten atoms. The optical permittivity is from r²SCAN in VASP.", "check_against_measurements": {"summary": "Barriers for holes were compared with 18 photoemission values from three groups, mostly of simple oxides on GaN. A change of insulator within one group's values was 0.63 eV off, against 1.03 eV for predicting no change, but among the metal oxides alone it was hardly better than predicting no change. Barriers for electrons failed the same check (1.6 eV off, no better than no change), and oxynitrides, the interface's own dipole and the other properties are unchecked.", "properties": {"barrier for holes": {"bar": "missed, with an error in a change of 0.63 eV, where 0.5 was allowed and predicting no change gives 1.03", "least_change_taken_as_resolved": "0.65 eV"}}, "failed": {"barrier for electrons": "an error in a change of 1.63 eV, against a bar of 0.50 and 1.60 for predicting no change"}}, "known_limit": "Against 12 measured cases on GaN and SiC, ten of this method's conduction edges were within about 0.8 eV, as often high as low. MgO's was about 3 eV too low, and that of an oxide of Al and Ti 1.5 eV too high. So a change in the barrier for electrons between insulators was no better than predicting none.", "caveats": ["By our own rule, a cell is partly crystallised if its cations' strongest Bragg peak is over half a perfect crystal's. Glassy ones have 0.15 to 0.4 of it, and some lie between.", "The hybrid's gaps of these glasses can miss those of real films by about 2 eV either way. Silica's is 9.9 eV against a measured 8.9 (Afanas'ev and Stesmans, 2000), and MgO's barriers on GaN are 2.3 eV for holes and 0.1 for electrons, against a measured 1.2 and 2.8 (Supardan and colleagues, 2019)."], "quench_ps": 13.8, "partly_crystallised": false, "density_g_cm3": 7.473, "optical_permittivity_zz": 4.052, "gap_ev": {"r2scan": 4.098, "hse06": 5.348, "dielectric_dependent_pbe0": 6.092, "dielectric_dependent_pbe0_with_vibrations": 5.741}, "cations": {"Hf": {"anions_around": 6.179, "median_bond_angstrom": 2.109}, "Ti": {"anions_around": 4.857, "median_bond_angstrom": 1.872}}, "largest_force_left_ev_angstrom": 0.046, "structure_from_learned_potential": {"lattice_angstrom": [[11.268, 0.0, 0.0], [0.0, 11.268, 0.0], [0.0, 0.0, 11.268]], "sites_fractional": [["O", 0.1718, 0.4651, 0.3117], ["O", 0.4538, 0.0985, 0.3879], ["O", 0.3105, 0.3124, 0.445], ["O", 0.766, 0.6915, 0.4553], ["O", 0.7263, 0.459, 0.2625], ["O", 0.842, 0.7313, 0.7009], ["Hf", 0.9329, 0.2148, 0.9417], ["Hf", 0.5451, 0.4945, 0.2536], ["Hf", 0.3984, 0.0044, 0.9601], ["Hf", 0.6181, 0.0303, 0.3446], ["Hf", 0.2992, 0.1331, 0.4888], ["Hf", 0.6966, 0.7907, 0.5885], ["Hf", 0.7576, 0.3968, 0.0741], ["O", 0.2966, 0.7318, 0.4234], ["O", 0.9348, 0.3514, 0.0546], ["O", 0.9439, 0.5306, 0.3483], ["Hf", 0.9876, 0.7751, 0.6104], ["O", 0.3203, 0.766, 0.7172], ["O", 0.716, 0.1493, 0.4338], ["Hf", 0.0172, 0.4397, 0.1999], ["O", 0.6388, 0.947, 0.5051], ["O", 0.4232, 0.2183, 0.6102], ["Ti", 0.4841, 0.4491, 0.9362], ["Hf", 0.7237, 0.3544, 0.7481], ["O", 0.102, 0.2625, 0.8707], ["O", 0.6671, 0.179, 0.7039], ["O", 0.8106, 0.3659, 0.4744], ["O", 0.3852, 0.4013, 0.2171], ["O", 0.0622, 0.8627, 0.4664], ["O", 0.0895, 0.8609, 0.7317], ["Ti", 0.0674, 0.9314, 0.8792], ["Hf", 0.6801, 0.1056, 0.069], ["O", 0.3571, 0.9575, 0.5526], ["Hf", 0.2943, 0.5971, 0.3019], ["O", 0.086, 0.9586, 0.2027], ["O", 0.8608, 0.9046, 0.5489], ["O", 0.993, 0.0634, 0.8406], ["O", 0.9241, 0.1161, 0.5891], ["Hf", 0.806, 0.6354, 0.292], ["O", 0.8389, 0.4888, 0.6793], ["O", 0.3106, 0.1206, 0.0741], ["O", 0.1958, 0.1002, 0.6499], ["O", 0.0326, 0.6189, 0.5655], ["Hf", 0.9479, 0.4665, 0.5301], ["O", 0.9762, 0.598, 0.868], ["O", 0.6243, 0.7226, 0.7466], ["O", 0.3343, 0.4076, 0.9676], ["Hf", 0.0596, 0.1489, 0.2491], ["O", 0.2926, 0.9408, 0.3479], ["O", 0.4331, 0.9892, 0.7783], ["Hf", 0.2411, 0.265, 0.9807], ["O", 0.6139, 0.406, 0.6217], ["O", 0.7532, 0.2395, 0.9621], ["Ti", 0.9768, 0.012, 0.4649], ["O", 0.0004, 0.8479, 0.0007], ["O", 0.7462, 0.4698, 0.8916], ["O", 0.5472, 0.3335, 0.8365], ["O", 0.5149, 0.7495, 0.5477], ["O", 0.5723, 0.3489, 0.3762], ["O", 0.5112, 0.8688, 0.3116], ["Hf", 0.2769, 0.9334, 0.7107], ["O", 0.7935, 0.7123, 0.9406], ["O", 0.7133, 0.9375, 0.7281], ["O", 0.3454, 0.1775, 0.8669], ["O", 0.5771, 0.4443, 0.0751], ["O", 0.5554, 0.0934, 0.9405], ["Hf", 0.9668, 0.6655, 0.0351], ["Hf", 0.371, 0.0456, 0.2273], ["Hf", 0.5125, 0.7795, 0.1509], ["Ti", 0.7291, 0.3052, 0.3572], ["O", 0.394, 0.5134, 0.6344], ["O", 0.5513, 0.8445, 0.9858], ["Hf", 0.4932, 0.172, 0.7677], ["Ti", 0.4144, 0.839, 0.4525], ["O", 0.7814, 0.9685, 0.9923], ["Hf", 0.6944, 0.8441, 0.8809], ["O", 0.473, 0.5907, 0.8737], ["Hf", 0.4533, 0.6568, 0.7082], ["O", 0.1801, 0.7044, 0.2236], ["O", 0.1514, 0.2958, 0.1482], ["O", 0.2485, 0.1627, 0.294], ["Hf", 0.4658, 0.394, 0.5298], ["O", 0.9684, 0.287, 0.2956], ["O", 0.7255, 0.2464, 0.186], ["Hf", 0.1543, 0.8437, 0.3147], ["O", 0.0872, 0.5543, 0.0849], ["O", 0.6374, 0.6655, 0.2212], ["O", 0.8604, 0.548, 0.1228], ["O", 0.9, 0.7658, 0.2011], ["O", 0.7309, 0.9801, 0.2088], ["O", 0.8892, 0.2666, 0.7702], ["Ti", 0.2659, 0.3322, 0.2856], ["O", 0.2279, 0.9568, 0.8933], ["O", 0.0588, 0.3452, 0.5891], ["O", 0.444, 0.5361, 0.3971], ["Hf", 0.7504, 0.0613, 0.603], ["Hf", 0.9004, 0.9404, 0.1458], ["Hf", 0.0482, 0.2084, 0.6922], ["O", 0.9176, 0.0347, 0.3207], ["O", 0.1083, 0.1011, 0.4348], ["O", 0.4174, 0.6343, 0.1763], ["O", 0.5376, 0.0853, 0.1793], ["O", 0.9593, 0.1089, 0.0905], ["O", 0.3756, 0.9016, 0.1132], ["Ti", 0.8322, 0.5982, 0.811]]}, "structure_after_r2scan": {"lattice_angstrom": [[11.434, 0.131, -0.17], [0.131, 11.281, 0.082], [-0.17, 0.082, 11.121]], "sites_fractional": [["O", 0.1694, 0.4671, 0.3114], ["O", 0.4554, 0.0987, 0.3884], ["O", 0.3104, 0.3143, 0.4419], ["O", 0.7664, 0.6913, 0.454], ["O", 0.7224, 0.4597, 0.2611], ["O", 0.8454, 0.7284, 0.698], ["Hf", 0.9326, 0.2154, 0.9431], ["Hf", 0.5421, 0.498, 0.2498], ["Hf", 0.4017, 0.0109, 0.9614], ["Hf", 0.6183, 0.0305, 0.3448], ["Hf", 0.3017, 0.134, 0.4893], ["Hf", 0.7004, 0.789, 0.5887], ["Hf", 0.7547, 0.3991, 0.072], ["O", 0.3029, 0.7308, 0.4181], ["O", 0.9297, 0.3507, 0.056], ["O", 0.9394, 0.5273, 0.3506], ["Hf", 0.9907, 0.7724, 0.6156], ["O", 0.3263, 0.7659, 0.7117], ["O", 0.7141, 0.1486, 0.4348], ["Hf", 0.0131, 0.4388, 0.2015], ["O", 0.6459, 0.9469, 0.5053], ["O", 0.4241, 0.2175, 0.6077], ["Ti", 0.4801, 0.4483, 0.9316], ["Hf", 0.7221, 0.3508, 0.7497], ["O", 0.0987, 0.2612, 0.8718], ["O", 0.668, 0.1751, 0.7043], ["O", 0.8115, 0.3623, 0.4733], ["O", 0.3734, 0.4157, 0.2149], ["O", 0.0661, 0.8571, 0.4713], ["O", 0.0943, 0.8585, 0.7367], ["Ti", 0.0754, 0.9291, 0.8847], ["Hf", 0.6814, 0.1073, 0.07], ["O", 0.3587, 0.9578, 0.5537], ["Hf", 0.2927, 0.5949, 0.2928], ["O", 0.084, 0.9558, 0.2051], ["O", 0.8665, 0.904, 0.5504], ["O", 0.9985, 0.0617, 0.8447], ["O", 0.9277, 0.113, 0.5902], ["Hf", 0.8027, 0.6342, 0.29], ["O", 0.8323, 0.4875, 0.6802], ["O", 0.3111, 0.1273, 0.0742], ["O", 0.1978, 0.101, 0.651], ["O", 0.0288, 0.6153, 0.5695], ["Hf", 0.9427, 0.4664, 0.5341], ["O", 0.9677, 0.5956, 0.8697], ["O", 0.6315, 0.7187, 0.7488], ["O", 0.3317, 0.4128, 0.9598], ["Hf", 0.0637, 0.1463, 0.2493], ["O", 0.2939, 0.9427, 0.3459], ["O", 0.432, 0.9903, 0.7798], ["Hf", 0.2427, 0.2701, 0.9764], ["O", 0.6148, 0.4007, 0.6161], ["O", 0.7534, 0.2403, 0.9599], ["Ti", 0.9811, 0.0095, 0.4674], ["O", 0.0021, 0.8463, 0.0017], ["O", 0.74, 0.471, 0.8921], ["O", 0.5466, 0.3338, 0.8338], ["O", 0.5204, 0.7504, 0.5464], ["O", 0.5682, 0.349, 0.3703], ["O", 0.5108, 0.8712, 0.3129], ["Hf", 0.2786, 0.9332, 0.7118], ["O", 0.7927, 0.7147, 0.9425], ["O", 0.7175, 0.9339, 0.7284], ["O", 0.35, 0.1828, 0.8664], ["O", 0.5718, 0.4388, 0.0747], ["O", 0.5601, 0.0919, 0.937], ["Hf", 0.9623, 0.6671, 0.036], ["Hf", 0.3722, 0.0481, 0.2283], ["Hf", 0.5076, 0.7821, 0.151], ["Ti", 0.7238, 0.3056, 0.3572], ["O", 0.4007, 0.5131, 0.6359], ["O", 0.5502, 0.8478, 0.9876], ["Hf", 0.4969, 0.1722, 0.7679], ["Ti", 0.4144, 0.8396, 0.4516], ["O", 0.7802, 0.9678, 0.9954], ["Hf", 0.6912, 0.8468, 0.8843], ["O", 0.4764, 0.5941, 0.8749], ["Hf", 0.4594, 0.6573, 0.7051], ["O", 0.1739, 0.707, 0.2236], ["O", 0.1508, 0.2962, 0.1421], ["O", 0.2487, 0.1634, 0.2957], ["Hf", 0.4643, 0.3946, 0.5262], ["O", 0.9804, 0.2854, 0.2993], ["O", 0.7246, 0.2472, 0.187], ["Hf", 0.1589, 0.8433, 0.3212], ["O", 0.0819, 0.5526, 0.0876], ["O", 0.6327, 0.665, 0.2207], ["O", 0.8578, 0.5472, 0.1229], ["O", 0.8937, 0.7643, 0.2001], ["O", 0.7335, 0.9839, 0.2132], ["O", 0.8871, 0.2628, 0.7678], ["Ti", 0.2619, 0.3353, 0.281], ["O", 0.2343, 0.9583, 0.8953], ["O", 0.0555, 0.3437, 0.5925], ["O", 0.4438, 0.537, 0.3954], ["Hf", 0.7557, 0.0604, 0.6043], ["Hf", 0.9001, 0.9399, 0.1493], ["Hf", 0.0489, 0.2046, 0.694], ["O", 0.9199, 0.0355, 0.3215], ["O", 0.112, 0.0935, 0.4344], ["O", 0.414, 0.6394, 0.1715], ["O", 0.5363, 0.0837, 0.1738], ["O", 0.9549, 0.1084, 0.0929], ["O", 0.3736, 0.9056, 0.1133], ["Ti", 0.8248, 0.5986, 0.8098]]}, "run_times": ["r²SCAN and HSE06 on the channel's crystal in our DFT code (8 atoms): 8 s on 16 vCPUs (Intel Xeon).", "melt, quench and vibrations of the glass with PET-MAD, 6 runs (105 atoms): 1,038 to 2,885 s each on 4 vCPUs (AMD EPYC, Intel Xeon).", "r²SCAN relaxation of the glass in our DFT code, 6 runs (105 atoms): 262 to 854 s each on 16 vCPUs (AMD EPYC, Intel Xeon).", "levels of the glass in our DFT code, once with HSE06 and twice with dielectric-dependent PBE0, 6 runs (105 atoms): 416 to 771 s each on 16 vCPUs (AMD EPYC, Intel Xeon).", "melt and quench of the insulator on the channel with PET-MAD, 10 runs (270 atoms): 1,219 to 1,654 s each on 16 vCPUs (AMD EPYC).", "r²SCAN relaxation of the stack in our DFT code, 10 runs (366 atoms): 202 to 742 s each on 16 vCPUs (AMD EPYC, Intel Xeon)."]}